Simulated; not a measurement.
{"material": "Hf0.5Zr0.5O2 with Bi on 12.5% of the cation sites and compensating vacancies on 3.12% of the O sites, stress-free", "wanted": "its permittivity, stiffness and piezoelectric constants", "series": ["Hf0.5Zr0.5O2 with 4 X on cation sites and 2 anion vacancies, in a cell of 32 formula units, stress-free: the element X changes", "Hf0.5Zr0.5O2 with 2n Bi on cation sites and n anion vacancies, in a cell of 32 formula units, stress-free: the number n changes", "Fluorite oxides with 4 Bi on cation sites and 2 anion vacancies, in a cell of 32 formula units, stress-free: the host changes"], "method": "Plane-wave PAW DFT in our DFT code, at 0 K, in a neutral periodic cell of 32 formula units, Hf14Zr14Bi4O62, with a smooth cutoff centred at 570 eV (510 in HSE06). Structures were searched with the learned potential PET-MAD, and relaxed on the forces of r²SCAN+rVV10. The cations are in one fixed quasi-random arrangement. Vacancies and guest anions are on the lowest sites that a search of each stress-free phase found. The search for the tetragonal phase leans against forms in which Hf and Zr lose their eighth bond, so such a form can lie lower. The cell's edges are relaxed and its angles held, but for the monoclinic one. Values in r²SCAN, PBEsol, LDA and HSE06 are each relaxed again in that functional, on its own lattice. Gaps are between the last filled and the first empty level on four k-points that include Γ, after a search for lower electronic states. Optical permittivities and Born charges are by perturbation theory, on k-points that our DFT code refines. The ions' harmonic response, the stiffness and the Berry phases are by finite differences on the k-point (¼, ¼, ¼), and in HSE06 on those four points.", "definitions": "Permittivities are relative and at fixed strain, stiffnesses are at fixed field, and piezoelectric constants are the proper ones. All are those of one domain, with no part from moving walls, hopping defects or a change of phase. Axes 1, 2 and 3 are x, y and z, which lie along or near each cell's a, b and c. In the polar phase a is the long axis, and c points along the polarisation as counted from the fluorite structure. The tetragonal phase has a cell like the fluorite's, and its fourfold axis is that of its largest shift, which is usually a. d33f is along c, with the plane across it clamped. A mean is a third of the trace. The effective polar frequency is that at which one vibration with all the Born charges' strength would give the ions' part of the permittivity. The shifts are means along axis 3, for a field or a strain along it, and linearity is tested only there. Coordinations are Hoppe's effective ones.", "known_errors": ["Mean errors of r²SCAN+rVV10 against measurements at room temperature, with marks that were set beforehand: monoclinic and polar fluorites' static permittivity, 17% on 4 values (mark 25%); bulk yttria-stabilised zirconia's static permittivity, 21% on 4 values (mark 20%) and 44% on 1 change with doping, which misses; doped tetragonal and cubic films' static permittivity, 41% on 6 values (mark 25%), which misses; yttria-stabilised zirconia's optical permittivity, 9% on 1 value (mark 10%).", "For HfO2 and its alloys alone, the sizes were off by these amounts: static permittivity −31 to +145% (8 values).", "For ZrO2 and its alloys alone, the sizes were off by these amounts: static permittivity −11 to +27% (6 values); optical permittivity +9% (1 value).", "Laboratories differ by up to about half on these permittivities. Stiffnesses, piezoelectric constants, strained films and uncompensated vacancies weren't checked against measurements.", "Against denser k-meshes, in one or two doped cells, the semilocal permittivities, stiffnesses and e33 moved by 0.2% at most, and the shears' e by under 2%, but the one k-point splits tetragonal HfO2's two equal principal values by up to 6%.", "In 16 polar cells VASP, along our DFT code's patterns of shifts, differed on average by 2.9% in the ions' part of ε33, 3.7% in e33 and 0.6% in C33.", "In 3 doped hafnias, the standard deviation between two or three quasi-random arrangements was 0 to 2% in the monoclinic phase's mean static permittivity, 1 to 5% in the polar one's, 18 to 39% in the tetragonal one's and 7 to 43% in e33.", "In 5 doped zirconias, the standard deviation between two or three quasi-random arrangements was 0 to 1% in the monoclinic phase's mean static permittivity, 1 to 10% in the polar one's, 2 to 7% in the tetragonal one's and 3 to 32% in e33."], "doubts": ["Some of these results are doubtful; see the notes after them."], "phases": {"polar orthorhombic (Pca2₁)": {"mean_static_permittivity": {"r²SCAN+rVV10": 26.0, "r²SCAN": 26.9, "PBEsol": 27.5, "LDA": 25.7, "HSE06": 26.1}, "static_permittivity_11_22_33": {"r²SCAN+rVV10": [22.4, 26.6, 29.0], "r²SCAN": [22.9, 27.7, 30.0], "PBEsol": [23.9, 28.4, 30.2], "LDA": [22.5, 26.6, 28.0], "HSE06": [22.4, 26.6, 29.1]}, "mean_optical_permittivity": {"r²SCAN+rVV10": 5.07, "r²SCAN": 5.03, "PBEsol": 5.53, "LDA": 5.55, "HSE06": 4.69}, "e33_C_per_m2": {"r²SCAN+rVV10": -1.68, "r²SCAN": -1.54, "PBEsol": -1.64, "LDA": -1.63, "HSE06": -1.51}, "e31_C_per_m2": {"r²SCAN+rVV10": -1.8, "r²SCAN": -2.05, "PBEsol": -1.79, "LDA": -1.28, "HSE06": -2.25}, "e32_C_per_m2": {"r²SCAN+rVV10": -1.82, "r²SCAN": -1.74, "PBEsol": -1.84, "LDA": -1.64, "HSE06": -1.65}, "e15_C_per_m2": {"r²SCAN+rVV10": -0.45, "r²SCAN": -0.47, "PBEsol": -0.48, "LDA": -0.27, "HSE06": -0.49}, "e24_C_per_m2": {"r²SCAN+rVV10": 0.65, "r²SCAN": 0.62, "PBEsol": 0.68, "LDA": 0.73, "HSE06": 0.49}, "d33_pm_per_V": {"r²SCAN+rVV10": -3.4, "r²SCAN": -2.6, "PBEsol": -3.6, "LDA": -3.5, "HSE06": -2.5}, "d31_pm_per_V": {"r²SCAN+rVV10": -4.2, "r²SCAN": -6.0, "PBEsol": -4.5, "LDA": -1.4, "HSE06": -7.7}, "d32_pm_per_V": {"r²SCAN+rVV10": -3.8, "r²SCAN": -3.0, "PBEsol": -4.7, "LDA": -3.5, "HSE06": -2.0}, "d15_pm_per_V": {"r²SCAN+rVV10": -9.8, "r²SCAN": -10.4, "PBEsol": -12.6, "LDA": -4.4, "HSE06": -10.4}, "d24_pm_per_V": {"r²SCAN+rVV10": 8.2, "r²SCAN": 8.0, "PBEsol": 9.3, "LDA": 9.3, "HSE06": 6.2}, "d33f_pm_per_V": {"r²SCAN+rVV10": -5.85, "r²SCAN": -5.14, "PBEsol": -6.37, "LDA": -5.29, "HSE06": -4.79}, "C11_C22_C33_GPa": {"r²SCAN+rVV10": [295, 325, 325], "r²SCAN": [267, 325, 325], "PBEsol": [283, 308, 310], "LDA": [326, 334, 329], "HSE06": [248, 332, 330]}, "C23_C13_C12_GPa": {"r²SCAN+rVV10": [113, 93, 120], "r²SCAN": [113, 83, 112], "PBEsol": [107, 91, 115], "LDA": [121, 115, 139], "HSE06": [113, 71, 107]}, "C44_C55_C66_GPa": {"r²SCAN+rVV10": [80, 48, 99], "r²SCAN": [78, 46, 93], "PBEsol": [74, 41, 93], "LDA": [78, 61, 103], "HSE06": [79, 48, 93]}, "Hill_bulk_and_shear_moduli_GPa": {"r²SCAN+rVV10": [174, 83], "r²SCAN": [168, 80], "PBEsol": [165, 76], "LDA": [192, 87], "HSE06": [163, 81]}, "gap_eV": {"r²SCAN+rVV10": 2.9, "r²SCAN": 3.01, "PBEsol": 2.52, "LDA": 2.43, "HSE06": 3.79}, "lattice_constants_A": {"r²SCAN+rVV10": [5.326, 5.094, 5.118], "r²SCAN": [5.348, 5.107, 5.135], "PBEsol": [5.317, 5.09, 5.114], "LDA": [5.265, 5.051, 5.07], "HSE06": [5.346, 5.101, 5.13]}, "what_explains_them_in_r²SCAN+rVV10": {"volume_per_cation_site_A3": 34.71, "density_g_per_cm3": 8.377, "by_element": {"Bi": {"coordination": 5.6, "bond_A": 2.288, "bader_charge_e": 1.97, "mean_born_charge_e": 4.56, "shift_against_O_pm_per_MV_per_cm": 1.1, "shift_against_O_pm_per_percent_of_strain": -1.6}, "Hf": {"coordination": 6.5, "bond_A": 2.126, "bader_charge_e": 2.73, "mean_born_charge_e": 5.28, "shift_against_O_pm_per_MV_per_cm": 0.94, "shift_against_O_pm_per_percent_of_strain": -1.17}, "Zr": {"coordination": 6.3, "bond_A": 2.133, "bader_charge_e": 2.68, "mean_born_charge_e": 5.34, "shift_against_O_pm_per_MV_per_cm": 1.09, "shift_against_O_pm_per_percent_of_strain": -1.3}, "O": {"coordination": 3.2, "bond_A": 2.139, "bader_charge_e": -1.35, "mean_born_charge_e": -2.69}}, "largest_shear_stress_that_the_held_shape_leaves_GPa": 0.6, "anions'_mean_polar_shift_A": 0.25, "vacancies'_and_guest_anions'_sites": [{"what": "anion vacancy", "bonded_sites": ["Bi", "Hf", "Zr"], "nearest_dopant_A": 2.0, "nearest_vacancy_A": 5.4}, {"what": "anion vacancy", "bonded_sites": ["Bi", "Bi", "Hf", "Zr"], "nearest_dopant_A": 2.1, "nearest_vacancy_A": 5.4}], "effective_polar_frequency_per_cm": 282, "ions'_part_of_the_permittivity_33": {"linear": 24.0, "between fields of ±1 MV/cm": 24.0}, "with_the_ions_clamped": {"e33_C_per_m2": 0.63, "C33_GPa": 403}, "ions'_part_of_e33_C_per_m2": {"linear": -2.31, "between strains of ±0.5%": -2.3}}}, "tetragonal (P4₂/nmc)": {"mean_static_permittivity": {"r²SCAN+rVV10": 37.3, "r²SCAN": 37.0, "PBEsol": 39.1, "LDA": 37.7, "HSE06": 35.9}, "static_permittivity's_principal_values": {"r²SCAN+rVV10": [23.3, 37.5, 51.3], "r²SCAN": [23.4, 38.8, 48.8], "PBEsol": [25.1, 39.2, 53.0], "LDA": [24.4, 38.9, 49.9], "HSE06": [23.3, 36.5, 47.7]}, "mean_optical_permittivity": {"r²SCAN+rVV10": 5.13, "r²SCAN": 5.09, "PBEsol": 5.61, "LDA": 5.62, "HSE06": 4.76}, "Hill_bulk_and_shear_moduli_GPa": {"r²SCAN+rVV10": [186, 55]}, "gap_eV": {"r²SCAN+rVV10": 3.65, "r²SCAN": 3.69, "PBEsol": 3.2, "LDA": 3.21, "HSE06": 4.46}, "lattice_constants_A": {"r²SCAN+rVV10": [5.222, 5.129, 5.115], "r²SCAN": [5.245, 5.141, 5.128], "PBEsol": [5.206, 5.123, 5.112], "LDA": [5.152, 5.082, 5.067], "HSE06": [5.231, 5.134, 5.12]}, "share_of_Hf_and_Zr_with_eight_bonds_of_those_that_vacancies_allow": {"r²SCAN+rVV10": 0.57, "r²SCAN": 0.48, "PBEsol": 0.52, "LDA": 0.62, "HSE06": 0.52}, "what_explains_them_in_r²SCAN+rVV10": {"volume_per_cation_site_A3": 34.25, "density_g_per_cm3": 8.491, "by_element": {"Bi": {"coordination": 5.6, "bond_A": 2.295, "bader_charge_e": 1.97, "mean_born_charge_e": 4.55, "shift_against_O_pm_per_MV_per_cm": 1.03}, "Hf": {"coordination": 6.4, "bond_A": 2.125, "bader_charge_e": 2.73, "mean_born_charge_e": 5.32, "shift_against_O_pm_per_MV_per_cm": 1.65}, "Zr": {"coordination": 6.6, "bond_A": 2.153, "bader_charge_e": 2.69, "mean_born_charge_e": 5.42, "shift_against_O_pm_per_MV_per_cm": 1.59}, "O": {"coordination": 3.3, "bond_A": 2.15, "bader_charge_e": -1.35, "mean_born_charge_e": -2.72}}, "largest_shear_stress_that_the_held_shape_leaves_GPa": 0.6, "anions'_mean_tetragonal_shift_along_a_b_c_A": [0.28, 0.05, 0.03], "vacancies'_and_guest_anions'_sites": [{"what": "anion vacancy", "bonded_sites": ["Bi", "Hf", "Zr", "Zr"], "nearest_dopant_A": 2.1, "nearest_vacancy_A": 6.5}, {"what": "anion vacancy", "bonded_sites": ["Bi", "Bi", "Hf", "Zr"], "nearest_dopant_A": 2.1, "nearest_vacancy_A": 6.5}], "effective_polar_frequency_per_cm": 229, "ions'_part_of_the_permittivity_33": {"linear": 37.0, "between fields of ±1 MV/cm": 37.2}}}, "monoclinic (P2₁/c)": {"mean_static_permittivity": {"r²SCAN+rVV10": 21.1, "r²SCAN": 21.4, "PBEsol": 21.5, "LDA": 20.3, "HSE06": 20.7}, "static_permittivity's_principal_values": {"r²SCAN+rVV10": [17.3, 21.3, 24.6], "r²SCAN": [17.7, 21.7, 24.9], "PBEsol": [18.0, 21.7, 24.7], "LDA": [17.1, 20.5, 23.2], "HSE06": [17.4, 20.9, 23.9]}, "mean_optical_permittivity": {"r²SCAN+rVV10": 4.86, "r²SCAN": 4.83, "PBEsol": 5.28, "LDA": 5.3, "HSE06": 4.51}, "Hill_bulk_and_shear_moduli_GPa": {"r²SCAN+rVV10": [175, 79]}, "gap_eV": {"r²SCAN+rVV10": 2.87, "r²SCAN": 2.93, "PBEsol": 2.46, "LDA": 2.4, "HSE06": 3.71}, "lattice_constants_A": {"r²SCAN+rVV10": [5.405, 5.208, 5.181], "r²SCAN": [5.421, 5.225, 5.196], "PBEsol": [5.393, 5.206, 5.192], "LDA": [5.345, 5.163, 5.151], "HSE06": [5.412, 5.226, 5.189]}, "what_explains_them_in_r²SCAN+rVV10": {"angles_deg": [90.0, 90.0, 98.8], "volume_per_cation_site_A3": 36.04, "density_g_per_cm3": 8.07, "by_element": {"Bi": {"coordination": 5.2, "bond_A": 2.255, "bader_charge_e": 1.97, "mean_born_charge_e": 4.42, "shift_against_O_pm_per_MV_per_cm": 0.8}, "Hf": {"coordination": 6.4, "bond_A": 2.116, "bader_charge_e": 2.72, "mean_born_charge_e": 5.21, "shift_against_O_pm_per_MV_per_cm": 0.67}, "Zr": {"coordination": 6.5, "bond_A": 2.135, "bader_charge_e": 2.68, "mean_born_charge_e": 5.31, "shift_against_O_pm_per_MV_per_cm": 0.65}, "O": {"coordination": 3.3, "bond_A": 2.136, "bader_charge_e": -1.35, "mean_born_charge_e": -2.66}}, "largest_shear_stress_that_the_held_shape_leaves_GPa": 1.0, "vacancies'_and_guest_anions'_sites": [{"what": "anion vacancy", "bonded_sites": ["Bi", "Bi", "Hf", "Hf"], "nearest_dopant_A": 2.2, "nearest_vacancy_A": 2.7}, {"what": "anion vacancy", "bonded_sites": ["Bi", "Bi", "Hf", "Zr"], "nearest_dopant_A": 2.2, "nearest_vacancy_A": 2.7}], "effective_polar_frequency_per_cm": 315, "ions'_part_of_the_permittivity_33": {"linear": 16.5, "between fields of ±1 MV/cm": 16.6}}}}, "changes": {"from": "Hf0.5Zr0.5O2, stress-free", "the polar phase's mean static permittivity": {"r²SCAN+rVV10": 3.1, "r²SCAN": 3.3, "PBEsol": 3.3, "LDA": 3.0, "HSE06": 3.4, "methods_agree_on_the_sign": "yes"}, "the polar phase's e33, in C/m²": {"r²SCAN+rVV10": -0.16, "r²SCAN": -0.17, "PBEsol": -0.2, "LDA": -0.02, "HSE06": -0.16, "methods_agree_on_the_sign": "yes"}, "the polar phase's d33 with its plane clamped, in pm/V": {"r²SCAN+rVV10": -1.97, "r²SCAN": -1.66, "PBEsol": -2.55, "LDA": -1.13, "HSE06": -1.47, "methods_agree_on_the_sign": "yes"}, "the tetragonal phase's mean static permittivity": {"r²SCAN+rVV10": -22.9, "r²SCAN": -40.3, "PBEsol": -24.3, "LDA": -8.5, "HSE06": -27.0, "methods_agree_on_the_sign": "yes"}, "the monoclinic phase's mean static permittivity": {"r²SCAN+rVV10": 2.6, "r²SCAN": 2.6, "PBEsol": 2.1, "LDA": 1.8, "HSE06": 2.6, "methods_agree_on_the_sign": "yes"}}, "r²SCAN+rVV10_structure_of_the_polar_phase": {"cell_A": [[10.652, 0.0, 0.0], [0.0, 10.188, 0.0], [0.0, 0.0, 10.237]], "fractional_positions": {"Bi": "0.9889 0.9963 0.9950; 0.7636 0.4981 0.7477; 0.4841 0.4960 0.4912; 0.5116 0.2543 0.2566", "Hf": "0.9860 0.9859 0.5064; 0.0211 0.7596 0.2494; 0.9790 0.4937 0.4971; 0.0177 0.2587 0.7513; 0.7334 0.7619 0.5031; 0.7414 0.2419 0.5128; 0.4991 0.7639 0.7445; 0.5149 0.7617 0.2468; 0.4865 0.4908 0.0048; 0.5137 0.2557 0.7519; 0.2664 0.9871 0.2496; 0.2383 0.7568 0.9952; 0.2320 0.7583 0.4985; 0.2393 0.2603 0.0019", "Zr": "0.0203 0.7508 0.7468; 0.9925 0.4888 0.9990; 0.0121 0.2472 0.2433; 0.7643 0.9837 0.7539; 0.7661 0.9919 0.2607; 0.7385 0.7674 0.0174; 0.7735 0.5087 0.2375; 0.7341 0.2602 0.0050; 0.4841 0.9932 0.9978; 0.4832 0.9923 0.4999; 0.2613 0.9943 0.7478; 0.2686 0.4849 0.7492; 0.2592 0.4999 0.2396; 0.2253 0.2558 0.4987", "O": "0.8542 0.8364 0.8695; 0.8866 0.8514 0.6271; 0.8666 0.8580 0.3830; 0.8733 0.8425 0.1412; 0.9532 0.5839 0.8188; 0.8247 0.5987 0.5638; 0.9364 0.5942 0.3167; 0.8222 0.5915 0.0534; 0.8705 0.3449 0.8790; 0.8902 0.3557 0.6246; 0.8147 0.3783 0.3838; 0.8902 0.3643 0.1303; 0.9288 0.0897 0.8088; 0.8202 0.0814 0.5792; 0.9315 0.0945 0.3375; 0.8162 0.1052 0.0971; 0.6124 0.8609 0.8772; 0.6316 0.8950 0.6285; 0.6137 0.8854 0.3794; 0.6332 0.9009 0.1296; 0.5854 0.6584 0.5994; 0.6760 0.6529 0.3320; 0.5785 0.6561 0.0745; 0.6041 0.3755 0.8880; 0.6442 0.3677 0.6331; 0.6407 0.4011 0.1309; 0.6763 0.1394 0.8382; 0.5668 0.1528 0.5753; 0.6849 0.1490 0.3440; 0.5659 0.1572 0.0779; 0.3625 0.8591 0.8717; 0.3810 0.8577 0.6210; 0.3627 0.8465 0.3716; 0.3904 0.8539 0.1189; 0.4539 0.5917 0.8275; 0.3282 0.5998 0.5780; 0.4303 0.5938 0.2976; 0.3209 0.5915 0.0611; 0.3654 0.3575 0.8744; 0.3819 0.3472 0.6288; 0.3274 0.3755 0.3781; 0.3798 0.3576 0.1198; 0.4313 0.0880 0.8200; 0.3151 0.0896 0.5678; 0.4315 0.0723 0.3193; 0.3187 0.0881 0.0714; 0.1228 0.8817 0.8665; 0.1351 0.8904 0.6209; 0.1144 0.8926 0.3758; 0.1476 0.8786 0.1314; 0.1947 0.6536 0.8194; 0.0733 0.6532 0.5696; 0.1789 0.6547 0.3298; 0.0730 0.6554 0.0751; 0.1205 0.3882 0.8754; 0.1349 0.3941 0.6253; 0.0818 0.3751 0.3778; 0.1372 0.3949 0.1236; 0.1806 0.1549 0.8267; 0.0662 0.1532 0.5793; 0.1833 0.1520 0.3193; 0.0773 0.1703 0.0726"}}, "notes_on_the_results": {"doubts": ["In every method the tetragonal cell has distorted with the cell's own period, and only 48 to 62% of the Hf and Zr that could have eight bonds keep them. That can halve its permittivity."]}, "run_times": ["one phase's search with PET-MAD, and its r²SCAN+rVV10 relaxations in our DFT code, 6 runs (94 atoms): 1,029 to 3,734 s each on 8 vCPUs (AMD EPYC).", "r²SCAN+rVV10 relaxations and responses to fields and strains, for 3 phases, in our DFT code (94 atoms): 4,955 s on 16 vCPUs (AMD EPYC).", "the phases relaxed again in r²SCAN, in our DFT code, with steps from PET-MAD (94 atoms): 464 s on 8 vCPUs (AMD EPYC).", "r²SCAN relaxations and responses to fields and strains, for 3 phases, in our DFT code (94 atoms): 1,695 s on 16 vCPUs (AMD EPYC).", "the phases relaxed again in PBEsol, in our DFT code, with steps from PET-MAD (94 atoms): 252 s on 8 vCPUs (AMD EPYC).", "PBEsol relaxations and responses to fields and strains, for 3 phases, in our DFT code (94 atoms): 2,032 s on 16 vCPUs (AMD EPYC).", "the phases relaxed again in LDA, in our DFT code, with steps from PET-MAD (94 atoms): 287 s on 8 vCPUs (AMD EPYC).", "LDA relaxations and responses to fields and strains, for 3 phases, in our DFT code (94 atoms): 1,375 s on 16 vCPUs (Intel Xeon).", "HSE06 relaxations and responses to fields and strains, for 3 phases, in our DFT code (94 atoms): 490 s on one H200."]}